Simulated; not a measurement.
{"formula": "Ni15Zn4Sb", "space_group": "P4/mmm", "property": "magnetic ground state among collinear orders", "method": {"name": "r²SCAN", "program": "dft", "known_error": "On metals of V to Ni other than oxides and halides in our tests, it told rightly whether a magnet has a net moment or is an antiferromagnet in 82 of 96, made strong magnets' net moments 14% too large on average, and gave moments to 13 of 22 that have no magnetic order. Its competing phases and elements may have used any of our builds. Put on one zero, their energies agreed within 0.13 meV per atom in nine of ten, but about one magnetic run in fifty ended in another state."}, "notes": ["The moments are spins alone, and a site's is that within a sphere whose radius is about 0.4 of its atom's shortest bond.", "A label such as Ni2 counts that element's sites, in the structure's order.", "The values with spin–orbit coupling rest on a further run, with no atom moved and the spins started along c. All the others leave it out.", "Plain r²SCAN's moments in the antiferromagnetic metals that we tested were about right where the measured ones are large, but 1 to 2 μB too high where those are about 2 μB or less. Plain r²SCAN also gives moments, small or large, to many metals that have no magnetic order."], "caution": "Some of these results are doubtful; see the notes after them.", "values": {"magnetic_order": "antiferromagnetic", "kind_of_order_is_decided_in_this_method": false, "net_moment_μB_per_formula_unit": 0.0, "site_moments_μB": {"Ni2": [0.53, -0.53], "Ni3": [0.59, -0.59], "Ni4": [0.54, -0.54], "Ni5": [0.32, -0.32], "Ni6": [0.54, -0.54]}, "with_spin_orbit": {"sizes_of_spin_moments_μB": {"Ni": {"from": 0.0, "to": 0.6}}}, "without_it_on_the_same_k_points": {"sizes_of_spin_moments_μB": {"Ni": {"from": 0.0, "to": 0.6}}}, "list_of_orders": [{"order": "the ground state's order (spins opposed in none of the Ni4–Ni6 pairs at 2.49 Å, none of the Ni4–Ni4 pairs at 3.45 Å and all of the Ni5–Ni5 pairs at 3.79 Å)", "energy_meV_per_magnetic_atom": -1.2}, {"order": "parallel spins", "energy_meV_per_magnetic_atom": 0}, {"order": "spins opposed in none of the Ni4–Ni6 pairs at 2.49 Å, all of the Ni4–Ni4 pairs at 3.45 Å and all of the Ni5–Ni5 pairs at 3.79 Å (0.3 to 0.6 μB on only 6/7 of the Ni)", "energy_meV_per_magnetic_atom": 8.2}]}, "structure": {"cell": {"a": 3.586, "c": 17.628}, "sites": [["Ni", "1a", 0, 0, 0], ["Ni", "2e", 0, 0.5, 0.5], ["Ni", "2g", 0, 0, 0.2051], ["Ni", "2g", 0, 0, 0.402], ["Ni", "4i", 0, 0.5, 0.1074], ["Ni", "4i", 0, 0.5, 0.3039], ["Zn", "2h", 0.5, 0.5, 0.2064], ["Zn", "2h", 0.5, 0.5, 0.4019], ["Sb", "1c", 0.5, 0.5, 0]], "relaxed_in": "r²SCAN", "starting_structure": "a calculated one from the Alexandria database"}, "ground_state": {"method": "r²SCAN", "program": "dft", "energy_above_hull_meV_per_atom": 23}, "notes_on_the_results": {"notes": ["By their coarse meshes of k-points, the list's energies can be several meV off.", "The magnetic order is undecided, since the lowest states are too close to rank with confidence. One of them has a net moment of 5.8 μB per formula unit, and the values are for another. Spins are parallel out to 3.59 Å, and opposed in all of the Ni5–Ni5 pairs at 3.79 Å and in none of the Ni2–Ni6 pairs at 4.29 Å.", "This is the lowest state found from 41 collinear starts. The list's distances and energies, per magnetic atom, are from rougher runs with fewer k-points, on the structure relaxed from parallel spins. With the full k-points, and relaxed only where that promised a gain, this state lies 0.7 meV per magnetic atom below parallel spins. Relaxing this order promised next to no gain, so its structure is the one to which the parallel start relaxed. The list leaves out further states, from +17.1 up. The atoms that count as magnetic here are 93% of the Ni."]}}